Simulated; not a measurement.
{"step": "CHNH* → CH* + NH*", "face": "Ru(10-11)", "about": "Part of a network of reactions for the thermal atomic layer deposition of Ru on itself. The slab was cut from the crystal at rev-vdW-DF2's lattice (a = 2.711, c = 4.276 Å), and is 6.5 Å thick, with its lowest 50% of atoms held. In rev-vdW-DF2 its surface energy is 10% above that of the lowest face that was tried, (0001). In rev-vdW-DF2's tests of this slab with Cl, CO and an adatom, a finer k-mesh than the energies' moved an energy of adsorption by up to 0.02 eV (1.0%), a wider cell (where the site was the same) by 0.008 eV (0.4%), and more held layers by 0.09 eV (4.8%), where the percentages are of those energies' mean size.", "method": "Plane-wave PAW DFT in our DFT code. rev-vdW-DF2 made the structures and vibrations, from starts that learned potentials proposed, and r²SCAN+rVV10, optB88-vdW and RPBE are single points on those structures. optB88-vdW is close kin to rev-vdW-DF2, so their agreement shows little, and RPBE has no dispersion, so it binds large fragments too weakly. A star marks what is adsorbed. Each fragment is alone in its cell on a clean face, where a film that grows is crowded and rough. Energies are electronic, with no zero-point energy unless they say so. The slab is Ru56, with its lowest 28 atoms held, in a cell of 0.93 nm² by 22.5 Å, with a dipole correction. Its k-mesh is 2×2 shifted for structures and 3×3 for energies, which are extrapolated from a Gaussian smearing of 0.2 eV. Each energy had a search for lower electronic states. rev-vdW-DF2's also tested for a magnet, and the other methods have spin only where it found one. Wavenumbers are with the slab held still, so by the reduced mass the stretch of a bond to one of its atoms is too low, by up to about half where that atom is much the lighter. Reactants and products are each at their lowest found, and apart, from runs that aren't among those timed here. Atoms count as bonded within 1.22 times the sum of their covalent radii plus 0.1 Å, and hollows of different stacking aren't told apart.", "search": "The learned potential PET-MAD began 18 scans and 40 guesses with the bonds half made, and refined the lowest, which it also tried at 24 other places. Another learned potential climbed from 32 copies of the lowest tops. DFT tried 3 of the lowest paths, and a lower one may exist. Moves between sites and conformers are taken to be faster than the step. One calculator jumped between all these structures, which is the likely cause of any warning on its trajectory's energy.", "known_errors": ["Against 15 barriers of small molecules on Ru, Rh, Ir and NiAl, derived from measurements (three are those of functionals that match molecular beams, one of them RPBE), the mean absolute error was 0.41 eV (46% of the mean size) in rev-vdW-DF2, 0.50 (55%) in r²SCAN+rVV10, 0.35 (39%) in optB88-vdW and 0.16 (18%) in RPBE. On average rev-vdW-DF2 put the 7 from the gas 0.56 eV (77%) too low, the 5 splittings on the surface 0.29 eV (31%) too low and the 3 recombinations 0.28 eV (22%) too high. In rev-vdW-DF2, 29 differences between them of over 0.2 eV (0.87 on average) were 58% off, and 86% had the right sign. So rev-vdW-DF2 missed our pass mark (0.2 eV and 25%, with differences under 50% off and 85% right in sign). RPBE met it. Trends between faces are barely tested. No measured case had a halogen, a precursor or a large ligand, or was on Mo or a silicide.", "A random 162 steps were searched again on PET-MAD alone, about three times as hard and from another seed. In rev-vdW-DF2 its top was over 0.1 eV lower (about 14% of a typical barrier) in 24, and that much higher in 11. Only 10 of the lower ones were converged saddles that lead to the products, and those were at most 0.5 eV lower.", "As a test of the program alone, VASP made r²SCAN+rVV10 single points on the same structures for 1099 steps of smaller fragments without spin. Its barriers differed from our DFT code's by a mean 0.004 eV (0.6% of their mean size), and by at most 0.03."], "outcome": "The top is a saddle that was converged on DFT's forces, with a negative curvature along its mode. DFT relaxations from its two sides gave the structures before and after it. Those could stop at 0.05 eV/Å, so either may be a shelf and no true minimum.", "top_above_the_reactants_eV": {"rev-vdW-DF2": 1.01, "r²SCAN+rVV10": 0.98, "optB88-vdW": 1.1, "RPBE": 1.06, "range": "0.12 eV, 12% of their mean size (0.12 eV without RPBE)"}, "reaction_energy_eV": {"rev-vdW-DF2": -1.14, "r²SCAN+rVV10": -1.3, "optB88-vdW": -1.05, "RPBE": -1.04, "range": "0.26 eV, 23% of their mean size (0.25 eV without RPBE)", "signs": "agree"}, "rates": {"about": "By transition-state theory, at kT/h over the highest in free energy of the top and the two sides, with no tunnelling, diffusion or count of equivalent paths. Where two fragments meet, a constant is per site, and is to be multiplied by both coverages. The adsorbate's atoms vibrate harmonically on a rigid slab, with imaginary modes and those under 50 cm⁻¹ raised to that, which understates the entropy of what is loosely bound.", "°C": [200, 300, 400], "forward": {"rev-vdW-DF2_zero_point_change_to_the_top_eV": -0.07, "rev-vdW-DF2_prefactor_over_the_top_at_300_°C_per_s": "1.0e+13", "log10_rate_constant_per_s": {"rev-vdW-DF2": [2.9, 4.7, 6.0], "r²SCAN+rVV10": [3.2, 5.0, 6.2], "optB88-vdW": [2.0, 4.0, 5.4], "RPBE": [2.4, 4.3, 5.6], "range": [1.2, 1.0, 0.8], "range_without_RPBE": [1.2, 1.0, 0.8]}}, "backward": {"rev-vdW-DF2_zero_point_change_to_the_top_eV": 0.0, "rev-vdW-DF2_prefactor_over_the_top_at_300_°C_per_s": "8.1e+12", "log10_rate_constant_per_s": {"rev-vdW-DF2": [-10.1, -6.1, -3.2], "r²SCAN+rVV10": [-11.5, -7.2, -4.2], "optB88-vdW": [-10.0, -6.0, -3.1], "RPBE": [-9.6, -5.7, -2.9], "range": [1.9, 1.5, 1.3], "range_without_RPBE": [1.5, 1.2, 1.1]}}}, "in_rev-vdW-DF2": {"apart": {"CHNH*": "C to 2 Ru; N to 2 Ru", "CH*": "C to 4 Ru", "NH*": "N to 4 Ru"}, "along_the_path": {"before": {"eV_against_the_top_on_the_structures_mesh": -0.75, "parting_C1–N3_Å": 1.37, "bonded": "C to 2 Ru; N to 2 Ru"}, "top": {"eV_against_the_top_on_the_structures_mesh": 0.0, "parting_C1–N3_Å": 1.72, "bonded": "C to 2 Ru; N to 3 Ru"}, "after": {"eV_against_the_top_on_the_structures_mesh": -1.53, "parting_C1–N3_Å": 2.64, "bonded": "C to 4 Ru; N to 3 Ru"}}, "at_the_top": {"bonds_to_the_slab_Å": {"C1–Ru(s)": [2.02, 2.02], "N3–Ru(s)": [2.1, 2.11, 2.11]}, "own_bonds_Å": {"C1–H2": 1.1, "C1–N3": 1.72, "N3–H4": 1.02}, "bader_charge_e": -0.8, "bader_charges_e": {"C1": -0.33, "H2": 0.08, "N3": -0.95, "H4": 0.4}, "work_function_eV": {"clean": 5.2, "with_it": 4.62}, "d_band_centre_of_the_bonded_atoms_when_clean_eV": -1.38, "largest_move_of_a_slab_atom_Å": 0.14, "wavenumbers_cm-1": "536i 212 315 475 513 546 718 767 849 977 2998 3372", "structure_Å": "C1 0.00 0.00 1.14; H2 0.42 0.00 2.15; N3 -1.71 0.00 1.34; H4 -1.95 0.00 2.34; Ru(s) -0.88 1.47 0.07; Ru(s) -0.89 -1.47 0.07; Ru(s) -3.08 0.00 -0.26"}}, "run_times": ["a search for a fragment's poses with the learned potential PET-MAD (60 atoms): 189 s on 16 vCPUs (Intel Xeon).", "a search for a step's saddles with the learned potential PET-MAD (60 atoms): 824 s on 16 vCPUs (AMD EPYC).", "rev-vdW-DF2 search for a saddle and its ends in our DFT code, with the learned potential PET-MAD choosing the steps (60 atoms): 1,086 s on 16 vCPUs (Intel Xeon).", "rev-vdW-DF2 relaxation of a slab in our DFT code (56 atoms): 27 s on 16 vCPUs (AMD EPYC).", "rev-vdW-DF2 single point on a slab in our DFT code, with a search for lower electronic states, 3 runs (56 to 60 atoms): 19 to 218 s each on 16 vCPUs (AMD EPYC).", "r²SCAN+rVV10 single point on a slab in our DFT code, with a search for lower electronic states, 2 runs (56 to 60 atoms): 134 to 295 s each on 16 vCPUs (AMD EPYC, Intel Xeon).", "optB88-vdW single point on a slab in our DFT code, with a search for lower electronic states, 2 runs (56 to 60 atoms): 45 to 74 s each on 16 vCPUs (AMD EPYC, Intel Xeon).", "RPBE single point on a slab in our DFT code, with a search for lower electronic states, 2 runs (56 to 60 atoms): 65 to 79 s each on 16 vCPUs (Intel Xeon).", "searches for saddles and their ends with a learned potential, and not DFT (60 atoms): 13 s on one shared H100.", "rev-vdW-DF2 force constants of an adsorbate by finite differences in our DFT code (60 atoms): 531 s on 16 vCPUs (Intel Xeon)."]}